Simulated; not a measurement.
{"formula": "BaCuSi2P3", "space_group": "P2_1/m", "property": "effective masses", "method": {"name": "r²SCAN without spin–orbit coupling or phonons, as the bare bands' conductivity masses, averaged over each edge's carriers at 300 K", "program": "The DFT code and BoltzTraP2 26.3.1", "known_error": "In our tests against HSE06 with spin–orbit coupling, r²SCAN's mean masses were 8% off for the electrons of 12 semiconductors and 13% off for the holes of nine, which were mostly too light."}, "notes": ["A carrier's mass is the harmonic mean over directions.", "The distance to the next band is the least at one k-point, among the states within 0.1 eV of the edge.", "Coordinates of k are in the reciprocal axes of the conventional cell."], "values": {"electron_mass_mₑ": 0.4, "electron_masses_by_direction_mₑ": {"at 23° from a": 0.25, "along b": 0.34, "at 23° from the normal to the ab plane": 1.7}, "electron_density_of_states_mass_mₑ": 0.56, "effective_density_of_conduction_states_at_300_K_per_cm3": 1e+19, "conduction_bottom_at": "zone-boundary point k = (0, 0, 0.5)", "distance_to_the_next_conduction_band_eV": 0.52, "hole_mass_mₑ": 0.6, "hole_masses_by_direction_mₑ": {"at 28° from c": 0.4, "along b": 0.48, "at 28° from the normal to the bc plane": 2.4}, "hole_density_of_states_mass_mₑ": 0.79, "effective_density_of_valence_states_at_300_K_per_cm3": 1.8e+19, "valence_top_at": "zone-boundary point k = (0.5, 0, 0)", "distance_to_the_next_valence_band_eV": 0.63}, "structure": {"cell": {"a": 4.555, "b": 10.197, "c": 6.967, "beta": 109.19}, "sites": [["Ba", "2e", 0.2214, 0.25, 0.0086], ["Cu", "2e", 0.4155, 0.25, 0.5961], ["Si", "4f", 0.2312, 0.5591, 0.5275], ["P", "2e", 0.9151, 0.25, 0.3684], ["P", "4f", 0.3785, 0.5539, 0.2465]], "relaxed_in": "r²SCAN", "starting_structure": "a calculated one from the Open Quantum Materials Database"}, "ground_state": {"method": "r²SCAN", "program": "dft", "energy_above_hull_meV_per_atom": 9, "magnetic_order": "none"}, "notes_on_the_results": {"notes": ["The remaining notes are on the crystal's structure and ground state.", "At its size, the gap in r²SCAN is typically 20 to 40% too narrow, by our tests, and can be under half the real one."]}, "run_times": {"this_property": ["r²SCAN single point with band energies, 6 runs (14 atoms, 90 k-points): from 7 s (bands at 62 k-points) to 27 s (bands at 281 k-points) on 16 vCPUs, summing to 1.8 min.", "BoltzTraP2, band interpolation and Boltzmann transport (14 atoms, 3 bands, 818 irreducible k-points): 25 s on 4 vCPUs (AMD EPYC).", "Together these used 30 vCPU-minutes."]}}